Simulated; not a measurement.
{"formula": "NaNp2F8", "space_group": "C2/m", "property": "magnetic ground state among collinear orders", "method": {"name": "r²SCAN", "program": "dft", "known_error": "On compounds of Ce, Yb and the actinides in our tests, it told rightly whether a magnet has a net moment or is an antiferromagnet in 29 of 41, and gave moments to 30 of 43 that have no magnetic order."}, "notes": ["The moments are spins alone, and a site's is that within a sphere whose radius is about 0.4 of its atom's shortest bond.", "The values with spin–orbit coupling rest on a further run, with no atom moved and the spins started along c. All the others leave it out. A small change in an actinide's spin doesn't show that the coupling matters little.", "The polarisation is averaged over about 0.1 eV.", "A partly filled 5f shell has several states in r²SCAN, and a calculation can end in one that is up to 0.1 eV per atom above the lowest, with another gap and another ranking of the magnetic orders.", "The moments on neptunium are the spins alone, without the orbital moment, which opposes the spin and is usually as large or larger. The real moments on neptunium, and their order, may be quite different, or they may vanish.", "r²SCAN can give a metal moments that are too large, or that the real one lacks, and can choose the wrong order."], "caution": "Some of these results are doubtful; see the notes after them.", "structure": {"cell": {"a": 13.891, "b": 3.924, "c": 5.588, "beta": 113.91}, "sites": [["Na", "2a", 0, 0, 0], ["Np", "4i", 0.3382, 0, 0.3369], ["F", "4i", 0.0987, 0, 0.4393], ["F", "4i", 0.1767, 0, 0.9487], ["F", "4i", 0.2932, 0, 0.6913], ["F", "4i", 0.4801, 0, 0.245]], "relaxed_in": "r²SCAN", "starting_structure": "a calculated one from the Alexandria database"}, "values": {"magnetic_order": "ferromagnetic", "kind_of_order_is_decided_in_this_method": false, "net_moment_μB_per_formula_unit": 7.0, "magnetisation_T": 0.59, "site_moments_μB": {"Np": 3.0}, "spin_polarisation_at_fermi_level_percent": 100, "whole_band_gap_of_the_insulating_spin_eV": 6.18, "with_spin_orbit": {"sizes_of_spin_moments_μB": {"Np": 2.88}, "net_spin_moment_μB_per_formula_unit": 6.75}, "without_it_on_the_same_k_points": {"sizes_of_spin_moments_μB": {"Np": 3.0}, "net_spin_moment_μB_per_formula_unit": 7.0}, "list_of_orders": [{"order": "parallel spins", "energy_meV_per_magnetic_atom": 0}, {"order": "spins opposed in none of the Np–Np pairs at 3.92 Å, all at 4.07 Å and none at 4.10 Å", "energy_meV_per_magnetic_atom": 0.0}, {"order": "spins opposed in none of the Np–Np pairs at 3.92 Å, none at 4.07 Å and 1/3 at 4.10 Å", "energy_meV_per_magnetic_atom": 2.9}, {"order": "spins opposed in none of the Np–Np pairs at 3.92 Å, all at 4.07 Å and 1/3 at 4.10 Å", "energy_meV_per_magnetic_atom": 3.0}, {"order": "spins opposed in all of the Np–Np pairs at 3.92 Å, half at 4.07 Å and 1/3 at 4.10 Å", "energy_meV_per_magnetic_atom": 7.5}]}, "ground_state": {"method": "r²SCAN", "program": "dft", "energy_above_hull_meV_per_atom": 2}, "notes_on_the_results": {"notes": ["By their coarse meshes of k-points, the list's energies can be several meV off.", "The magnetic order is undecided, since the lowest states are too close to rank with confidence. One of them has opposed spins and no net moment, and the values are for another.", "This is the lowest state found from 18 collinear starts. The list's distances and energies, per Np, are from rougher runs with fewer k-points, on the structure relaxed from parallel spins. With the full k-points, and relaxed only where that promised a gain, the best other state lies 0.2 meV per Np higher. The list leaves out further states, from +5.6 up.", "The ground state's Fermi level lies about 0.1 eV above a gap of about 0.6 eV, with 1 electron between them for every 11 atoms, and about 0.1 eV below a gap of about 1.1 eV, with 1 hole between them for every 11 atoms. It is a half-metal, with its gap in the minority spin. r²SCAN puts the filled 5f levels of neptunium too high and the empty ones too low, which can close a gap, and then makes its magnetic order and spin polarisation unreliable. Such salts are usually insulators, so the real crystal may well have a gap."]}}